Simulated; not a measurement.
{"series": "Reduction of Ir(IV) with only water's ligands, at a net charge of q, to Ir(III), with a proton for each electron", "what_changes": "the net charge q, by protons", "about": "These values are gathered from the members' own records, and the series may have further members that aren't given here. A pair of members is compared in the methods that have both. The methods disagree on it if two put it in opposite orders, each by more than any stated margin, and it's otherwise too close to tell if one is within that margin. Signs are counted likewise. A percentage is null where the mean size is within the margin. Agreement between methods doesn't show that they're right.", "quantities": [{"quantity": "standard potential against the hydrogen electrode, in V, with 12 outer waters", "methods_and_checks": ["Single points in def2-TZVPD and SMD water, with any CCSD(T) in a local approximation (DLPNO) and near its basis limit, on B3LYP-D4's structures and vibrations of the lowest forms that a learned potential proposed, at 25 °C. Any CCSD(T) has ωB97M-V's outer waters. All methods share their arrangements, which scatter by about 6 kJ/mol a solute, so small differences between members may be chance. Against 76 potentials that were measured, or follow from measured constants, ωB97M-V's values with 12 outer waters were 0.20 V off on average (34% of their mean size), with a mean error of +0.12. The other methods' average misses were: PBE0-D3(BJ) 0.19, r²SCAN-D4 0.31, CCSD(T) 0.08 (on 12). Between like-charged cases that differ only in the ion or the ligand, the 104 changes were off by 35% of their measured mean size, and 96% of the 83 of 0.2 V or more had the right sign. Within one oxidation state, the 46 changes were off by 14% of their measured mean size, and 100% of the 35 of 0.2 V or more had the right sign. The check of ωB97M-V, whose marks were 0.3 V, 50% and 85%, was passed."], "members": [{"member": "q = +2", "note": "[Ir(OH)₂(H₂O)₄]²⁺ + H⁺ + e⁻ ⇌ [Ir(OH)(H₂O)₅]²⁺.", "ωB97M-V": 1.29, "PBE0-D3(BJ)": 1.04, "r²SCAN-D4": 0.66}, {"member": "q = +1", "note": "[Ir(OH)₃(H₂O)₃]⁺ + H⁺ + e⁻ ⇌ [Ir(OH)₂(H₂O)₄]⁺.", "ωB97M-V": 1.14, "PBE0-D3(BJ)": 0.94, "r²SCAN-D4": 0.56}, {"member": "q = 0", "note": "[Ir(OH)₄(H₂O)₂] + H⁺ + e⁻ ⇌ [Ir(OH)₃(H₂O)₃].", "ωB97M-V": 1.04, "PBE0-D3(BJ)": 0.85, "r²SCAN-D4": 0.49}, {"member": "q = −1", "note": "[Ir(OH)₅(H₂O)]⁻ + H⁺ + e⁻ ⇌ [Ir(OH)₄(H₂O)₂]⁻.", "ωB97M-V": 0.82, "PBE0-D3(BJ)": 0.63, "r²SCAN-D4": 0.31}, {"member": "q = −2", "note": "[Ir(OH)₆]²⁻ + H⁺ + e⁻ ⇌ [Ir(OH)₅(H₂O)]²⁻.", "ωB97M-V": 0.65, "PBE0-D3(BJ)": 0.47, "r²SCAN-D4": 0.15}], "agreement": {"margin": 0.05, "all methods": {"on_each_member's_sign": {"agree": 5, "disagree": 0}, "on_each_pair's_order": {"agree": 10, "disagree": 0}}, "PBE0-D3(BJ) against ωB97M-V": {"on_each_member's_sign": {"agree": 5, "disagree": 0}, "on_each_pair's_order": {"agree": 10, "disagree": 0}, "mean_difference": -0.202, "mean_absolute_difference_as_percent_of_the_mean_size": 20.4, "mean_absolute_difference_in_changes_between_members_as_percent_of_their_mean_size": 9.4}, "r²SCAN-D4 against ωB97M-V": {"on_each_member's_sign": {"agree": 5, "disagree": 0}, "on_each_pair's_order": {"agree": 10, "disagree": 0}, "mean_difference": -0.554, "mean_absolute_difference_as_percent_of_the_mean_size": 56.1, "mean_absolute_difference_in_changes_between_members_as_percent_of_their_mean_size": 20.6}}}, {"quantity": "standard potential against the hydrogen electrode, in V, with no outer waters", "methods_and_checks": ["Single points in def2-TZVPD and SMD water, with any CCSD(T) in a local approximation (DLPNO) and near its basis limit, on B3LYP-D4's structures and vibrations of the lowest forms that a learned potential proposed, at 25 °C. Each species' form was chosen by ωB97M-V, allowing for outer waters, and so needn't be its lowest without them, or in another method. Against 76 potentials that were measured, or follow from measured constants, ωB97M-V's values with no outer waters were 0.47 V off on average (83% of their mean size), with a mean error of +0.43. The other methods' average misses were: PBE0-D3(BJ) 0.36, r²SCAN-D4 0.27, LC-ωPBE-D3(BJ) 0.44, CCSD(T) 0.29 (on 12). Between like-charged cases that differ only in the ion or the ligand, the 104 changes were off by 29% of their measured mean size, and 99% of the 83 of 0.2 V or more had the right sign. Within one oxidation state, the 46 changes were off by 18% of their measured mean size, and 100% of the 35 of 0.2 V or more had the right sign. The check of ωB97M-V, whose marks were 0.3 V, 50% and 85%, was missed."], "members": [{"member": "q = +2", "note": "[Ir(OH)₂(H₂O)₄]²⁺ + H⁺ + e⁻ ⇌ [Ir(OH)(H₂O)₅]²⁺.", "ωB97M-V": 1.34, "PBE0-D3(BJ)": 1.07, "r²SCAN-D4": 0.69, "LC-ωPBE-D3(BJ)": 1.23}, {"member": "q = +1", "note": "[Ir(OH)₃(H₂O)₃]⁺ + H⁺ + e⁻ ⇌ [Ir(OH)₂(H₂O)₄]⁺.", "ωB97M-V": 1.09, "PBE0-D3(BJ)": 0.81, "r²SCAN-D4": 0.45, "LC-ωPBE-D3(BJ)": 0.96}, {"member": "q = 0", "note": "[Ir(OH)₄(H₂O)₂] + H⁺ + e⁻ ⇌ [Ir(OH)₃(H₂O)₃].", "ωB97M-V": 0.77, "PBE0-D3(BJ)": 0.51, "r²SCAN-D4": 0.16, "LC-ωPBE-D3(BJ)": 0.63}, {"member": "q = −1", "note": "[Ir(OH)₅(H₂O)]⁻ + H⁺ + e⁻ ⇌ [Ir(OH)₄(H₂O)₂]⁻.", "ωB97M-V": 0.42, "PBE0-D3(BJ)": 0.15, "r²SCAN-D4": -0.18, "LC-ωPBE-D3(BJ)": 0.26}, {"member": "q = −2", "note": "[Ir(OH)₆]²⁻ + H⁺ + e⁻ ⇌ [Ir(OH)₅(H₂O)]²⁻.", "ωB97M-V": 0.23, "PBE0-D3(BJ)": -0.04, "r²SCAN-D4": -0.36, "LC-ωPBE-D3(BJ)": 0.06}], "agreement": {"margin": 0.05, "all methods": {"on_each_member's_sign": {"agree": 3, "disagree": 2}, "on_each_pair's_order": {"agree": 10, "disagree": 0}}, "PBE0-D3(BJ) against ωB97M-V": {"on_each_member's_sign": {"agree": 4, "disagree": 0, "too_close_to_tell": 1}, "on_each_pair's_order": {"agree": 10, "disagree": 0}, "mean_difference": -0.27, "mean_absolute_difference_as_percent_of_the_mean_size": 35.1, "mean_absolute_difference_in_changes_between_members_as_percent_of_their_mean_size": 1.4}, "r²SCAN-D4 against ωB97M-V": {"on_each_member's_sign": {"agree": 3, "disagree": 2}, "on_each_pair's_order": {"agree": 10, "disagree": 0}, "mean_difference": -0.618, "mean_absolute_difference_as_percent_of_the_mean_size": 80.3, "mean_absolute_difference_in_changes_between_members_as_percent_of_their_mean_size": 5.5}, "LC-ωPBE-D3(BJ) against ωB97M-V": {"on_each_member's_sign": {"agree": 5, "disagree": 0}, "on_each_pair's_order": {"agree": 10, "disagree": 0}, "mean_difference": -0.142, "mean_absolute_difference_as_percent_of_the_mean_size": 18.4, "mean_absolute_difference_in_changes_between_members_as_percent_of_their_mean_size": 5.2}}}]}